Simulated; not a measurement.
{"formula": "Ce4Sn3Si", "space_group": "Pm", "property": "magnetic ground state among collinear orders", "method": {"name": "r²SCAN", "program": "dft", "known_error": "On compounds of Ce, Yb and the actinides in our tests, it told rightly whether a magnet has a net moment or is an antiferromagnet in 29 of 41, and gave moments to 30 of 43 that have no magnetic order. Its competing phases and elements may have used any of our builds. Put on one zero, their energies agreed within 0.13 meV per atom in nine of ten, but about one magnetic run in fifty ended in another state."}, "notes": ["The moments are spins alone, and a site's is that within a sphere whose radius is about 0.4 of its atom's shortest bond.", "A label such as Ce1 counts that element's sites, in the structure's order.", "r²SCAN leaves the 4f electron of trivalent Ce at the Fermi level, which can make an insulator a metal. A partly filled 4f shell has several states in r²SCAN, and a calculation can end in one that is up to 0.1 eV per atom above the lowest.", "r²SCAN can give a metal moments that are too large, or that the real one lacks, and can choose the wrong order.", "The moment on Ce is the spin alone, without the orbital moment, which opposes the spin and is usually larger."], "caution": "Some of these results are doubtful; see the notes after them.", "values": {"magnetic_order": "antiferromagnetic", "kind_of_order_is_decided_in_this_method": true, "net_moment_μB_per_formula_unit": 0.0, "site_moments_μB": {"Ce1": [1.06, -1.06], "Ce2": [1.07, -1.07], "Ce3": [1.09, -1.09], "Ce4": [1.08, -1.08]}, "list_of_orders": [{"order": "the ground state's order (spins opposed in half of the Ce1–Ce3 pairs at 3.89 Å, half at 4.06 Å, none of the Ce1–Ce2 pairs at 4.44 Å and none of the Ce3–Ce4 pairs at 4.63 Å)", "energy_meV_per_magnetic_atom": -10.8}, {"order": "spins opposed in half of the Ce1–Ce3 pairs at 3.89 Å, half at 4.06 Å, all of the Ce1–Ce2 pairs at 4.44 Å and none of the Ce3–Ce4 pairs at 4.63 Å", "energy_meV_per_magnetic_atom": -10.0}, {"order": "spins opposed in half of the Ce1–Ce3 pairs at 3.89 Å, half at 4.06 Å, all of the Ce1–Ce2 pairs at 4.44 Å and all of the Ce3–Ce4 pairs at 4.63 Å", "energy_meV_per_magnetic_atom": -6.6}, {"order": "parallel spins", "energy_meV_per_magnetic_atom": 0}, {"order": "spins opposed in all of the Ce1–Ce3 pairs at 3.89 Å, none at 4.06 Å, all of the Ce1–Ce2 pairs at 4.44 Å and all of the Ce3–Ce4 pairs at 4.63 Å", "energy_meV_per_magnetic_atom": 3.3}]}, "structure": {"cell": {"a": 6.281, "b": 4.298, "c": 8.734, "beta": 90.29}, "sites": [["Ce", "1a", 0, 0, 0], ["Ce", "1a", 0.2497, 0, 0.5264], ["Ce", "1b", 0.4821, 0.5, 0.8718], ["Ce", "1b", 0.7591, 0.5, 0.3817], ["Sn", "1a", 0.5284, 0, 0.1535], ["Sn", "1a", 0.7435, 0, 0.6606], ["Sn", "1b", 0.2279, 0.5, 0.2376], ["Si", "1b", 0.0169, 0.5, 0.7356]], "relaxed_in": "r²SCAN", "starting_structure": "a calculated one from the Open Quantum Materials Database"}, "ground_state": {"method": "r²SCAN", "program": "dft", "energy_above_hull_meV_per_atom": 37}, "notes_on_the_results": {"notes": ["By their coarse meshes of k-points, the list's energies can be several meV off.", "One compound that might be among its lowest competing phases, Ce₅Sn₄ (structure by analogy, space group P4_12_12, with 36 atoms in its primitive cell), went uncalculated, so the energy above the hull may be too low.", "Spins are opposed in half of the Ce1–Ce3 pairs at 3.88 Å and in half of the Ce2–Ce4 pairs at 3.96 Å. The spins form (010) layers 2.1 Å apart, two up and two down.", "This is the lowest state found from 34 collinear starts. The list's distances and energies, per Ce, are from rougher runs with fewer k-points, on the structure to which parallel spins first relaxed. With the two compared states relaxed and with the full k-points, this state lies 6.4 meV per Ce below parallel spins. The list leaves out further states, from −6.3 up.", "Parallel spins gain 6.6 meV per Ce by a distortion that changes the crystal's symmetry, to which an opposed order led, and the comparison allows for that. Much of that gain may come from another filling of the f orbitals, and not from the atoms' moves.", "In its magnetic order, a distortion shifts atoms by up to 0.02 Å, which is averaged out in the structure that is given.", "A further run with spin–orbit coupling didn't finish."]}}